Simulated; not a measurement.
{"formula": "Gd2TiO5", "space_group": "Pnma", "property": "lattice thermal conductivity", "of": {"temperature_K": 600}, "method": {"name": "the phonons' Boltzmann equation with three-phonon, four-phonon and isotope scattering but none by spins, and wave-like tunnelling between branches, on forces from r²SCAN", "program": "The DFT code, phono3py 4.13 and FourPhonon 1.3, with our own scripts for the force constants"}, "notes": ["The crystal is taken as perfectly ordered, and any mixing of its elements on one kind of site, as in a solid solution, would usually lower the conductivity, and greatly if their masses differ widely.", "The conductivity is a mean over directions, for the perfect lattice as it is at 0 K, whether or not that survives to this temperature.", "The force constants were fitted to the forces in 44 randomly displaced supercells, with Born charges found by perturbation theory with PBEsol, on the crystal as relaxed in that.", "The forces are those of the antiferromagnetic state that was calculated, at 0 K. Heat that the spins carry is left out, and so is their scattering of phonons. That scattering would lower the lattice's part, above all where the spins are disordered. In our test at 300 K, MnF₂, MnO and MnTe, and NiO and Fe₂O₃ with a U, came out at 0.7 to 1.4 times their measured conductivities, but Cr₂O₃ at 3.4 times.", "The strongest bonds set the cubic forces' share, which says little of a loosely held atom.", "The carriers' medians are weighted by the heat that each mode carries, and that of the free path needn't be the product of the other two. These medians follow whichever modes still carry the heat, so more scattering can raise them.", "Branches are counted from the lowest at each wavevector.", "The phonons' mesh has 165 wavevectors, and a listed mode's share of the heat is that of all its equivalent wavevectors together. The modes nearest Γ also stand for the longer waves that the mesh misses, so their shares, and those of the lowest frequencies, depend on the mesh.", "Tunnelling between branches is in the conductivity, and is left out of the shares of the heat and of the medians. Tunnelling isn't calculated again for any figure in grains, with one isotope or without four-phonon scattering.", "The grains' walls are taken to scatter every phonon.", "The heat capacity and the diffusivity too are the vibrations' alone.", "Wavevectors q are in the reciprocal axes of the conventional cell.", "The remaining notes are on the crystal's structure and ground state.", "In a wide-gap oxide of Ti, V, Nb, Ta, Mo or W, the gap in r²SCAN is typically 0 to 15% below the measured edge of absorption, by our tests.", "r²SCAN can choose the wrong magnetic order, or give one to a crystal that really has none."], "caution": "Some of these results are doubtful; see the notes after them.", "values": {"conductivity_W_per_m_K": 3.6, "conductivity_by_axis_W_per_m_K": {"a": 2.8, "b": 4.8, "c": 3.0}, "isotopically_pure_conductivity_W_per_m_K": 3.6, "conductivity_in_100_nm_grains_W_per_m_K": 2.6, "lattice_thermal_diffusivity_mm2_per_s": 1.3, "isochoric_heat_capacity_MJ_per_m3_K": 2.78, "heat_carriers": {"median_free_path_nm": 33, "median_speed_km_per_s": 2.9, "median_lifetime_ps": 9.9, "percent_of_heat_capacity_that_carries_half_the_heat": 0.45}, "frequency_below_which_heat_is_carried_cm-1": {"50%": 49, "90%": 186}, "percent_of_heat_by_frequency_cm-1": {"0 to 50": 50, "50 to 100": 32, "100 to 150": 6, "150 to 200": 3, "200 to 250": 1, "250 to 300": 1, "300 to 350": 1, "350 to 400": 1, "over 400": 5}, "percent_of_heat_by_branch": {"1": 20, "2": 32, "3": 15, "4": 5, "5": 3, "6": 2, "7 to 96": 23}, "modes_that_carry_the_most_heat": [{"branch": 2, "at": "q = (0, 1/11, 0)", "equivalent_wavevectors": 2, "frequency_cm-1": 31, "speed_km_per_s": 3.6, "lifetime_ps": 64, "percent_of_heat": 6.1}, {"branch": 2, "at": "q = (0, 0, 1/3)", "equivalent_wavevectors": 2, "frequency_cm-1": 36, "speed_km_per_s": 3.4, "lifetime_ps": 50, "percent_of_heat": 5.4}, {"branch": 3, "at": "q = (1/5, 0, 0)", "equivalent_wavevectors": 2, "frequency_cm-1": 34, "speed_km_per_s": 5.3, "lifetime_ps": 36, "percent_of_heat": 5.0}, {"branch": 2, "at": "q = (1/5, 0, 1/3)", "equivalent_wavevectors": 4, "frequency_cm-1": 41, "speed_km_per_s": 3.2, "lifetime_ps": 24, "percent_of_heat": 3.6}, {"branch": 2, "at": "q = (1/5, 1/11, 0)", "equivalent_wavevectors": 4, "frequency_cm-1": 35, "speed_km_per_s": 3.4, "lifetime_ps": 27, "percent_of_heat": 3.5}, {"branch": 3, "at": "q = (0, 1/11, 0)", "equivalent_wavevectors": 2, "frequency_cm-1": 48, "speed_km_per_s": 5.6, "lifetime_ps": 14, "percent_of_heat": 3.2}, {"branch": 1, "at": "q = (1/5, 1/11, 0)", "equivalent_wavevectors": 4, "frequency_cm-1": 32, "speed_km_per_s": 2.9, "lifetime_ps": 28, "percent_of_heat": 2.9}, {"branch": 3, "at": "q = (1/5, 1/11, 0)", "equivalent_wavevectors": 4, "frequency_cm-1": 59, "speed_km_per_s": 5.2, "lifetime_ps": 7.6, "percent_of_heat": 2.4}], "heat_capacity_weighted_anharmonic_linewidth_percent_of_frequency": 4.8, "cubic_forces_at_classical_thermal_displacements_percent_of_harmonic": 20, "four_phonon_percent_of_heat_carrying_phonons_scattering": 7, "tunnelling_percent_of_conductivity": 20}, "structure": {"cell": {"a": 10.485, "b": 3.744, "c": 11.337}, "sites": [["Gd", "4c", 0.1118, 0.25, 0.2222], ["Gd", "4c", 0.1368, 0.25, 0.5562], ["Ti", "4c", 0.1769, 0.25, 0.8792], ["O", "4c", 0.0121, 0.25, 0.8448], ["O", "4c", 0.224, 0.25, 0.0405], ["O", "4c", 0.26, 0.25, 0.73], ["O", "4c", 0.2653, 0.25, 0.3819], ["O", "4c", 0.4932, 0.25, 0.1046]], "relaxed_in": "r²SCAN", "starting_structure": "a calculated one from the Materials Project"}, "ground_state": {"method": "r²SCAN", "program": "dft", "energy_above_hull_meV_per_atom": 0, "magnetic_order": "antiferromagnetic", "kind_of_order_is_decided_in_this_method": false}, "notes_on_the_results": {"notes": ["The conductivity would be 6% higher without four-phonon scattering, and unchanged in the relaxation-time approximation.", "Our own correction for the longest sound waves, which phono3py's mesh samples poorly, gives 16% of the conductivity.", "At 600 K its phonons are strongly damped. Heat then also shifts their frequencies, which is left out, and can change the value by a third or more.", "A separate calculation of its harmonic spectrum, by frozen waves, found no imaginary mode at its own wavevectors.", "The remaining notes are on the crystal's structure and ground state.", "Learned potentials relaxed some other structures of this formula and put them higher, and DFT didn't calculate them, so one may still be lower.", "The magnetic order is undecided, since the lowest states are too close to rank with confidence.", "The gap depends on the order: in r²SCAN and on the same k-points, another state, with a net moment of 3.5 μB per formula unit, has a gap that is 0.05 eV narrower."], "on_the_method": {"known_error": "In our test of r²SCAN near 300 K on 7 crystals with such strongly damped phonons, it was typically a factor of 1.4 from the measured value, and mostly too low. None of those was a metal or a magnet, or held hydrogen."}}, "run_times": {"this_property": ["Drawing of randomly displaced supercells: 2 s on 4 vCPUs (AMD EPYC).", "r²SCAN single point, 47 runs (spin-polarised): from 97 s (96 atoms, 4 k-points) to 21 min (160 atoms, 4 k-points) on 16 vCPUs, summing to 5.3 h.", "r²SCAN single point, 3 runs (160 atoms, spin-polarised): from 7.9 min (2×2×2 k-mesh) to 21 min (2 k-points) on 32 vCPUs, summing to 40 min.", "r²SCAN single point, with its SCF unconverged (160 atoms, 2×2×2 k-mesh, spin-polarised): 47 min on 32 vCPUs (AMD EPYC).", "r²SCAN single point, with its SCF unconverged (160 atoms, 2 k-points, spin-polarised): 40 min on 16 vCPUs (Intel Xeon).", "r²SCAN single point, out of memory (160 atoms, 2×2×2 k-mesh, spin-polarised): 2 s on 32 vCPUs (Intel Xeon).", "PBEsol single point (32 atoms, 24 k-points, spin-polarised): 1.8 min on 4 vCPUs (AMD EPYC).", "PBEsol single point (32 atoms, 90 k-points, spin-polarised): 47 s on 16 vCPUs (AMD EPYC).", "PBEsol relaxation (32 atoms, 24 k-points, spin-polarised, 7 steps): 4.0 min on 16 vCPUs (Intel Xeon).", "PBEsol single point with band energies, 2 runs (32 atoms, 90 k-points, spin-polarised): 2.2 min (bands at 63 k-points) and 2.5 min (bands at 20 k-points) on 16 vCPUs.", "PBEsol DFPT permittivity and Born charges with their ground state (32 atoms, 24 k-points, 128-point k-mesh for the field's response in a reduced basis, spin-polarised): 14 min on 16 vCPUs (AMD EPYC).", "phono3py and FourPhonon, phonon Boltzmann transport with three-phonon scattering and randomly sampled four-phonon processes, after a fit of force constants to given forces (32 atoms, 165 three-phonon q-points): 6.2 min on 16 vCPUs (AMD EPYC).", "Together these used 149 vCPU-hours."]}}